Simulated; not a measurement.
{"formula": "TiGeSi", "space_group": "C2/c", "property": "phonon-limited electrical resistivity", "method": {"name": "Harmonic phonons and their coupling to the electrons by linear response in r²SCAN, without spin–orbit coupling, and then the Boltzmann equation, whose result our own script scales to the converged plasma energy", "program": "dft", "known_error": "In our tests it gave 0.35 to 1.6 times the measured resistivities of 37 compounds, and typically 0.85 times."}, "notes": ["The resistivity is the ordered model's. Scattering by disorder is left out, and can far outweigh the phonons', so the disordered alloy's may be many times higher.", "The mesh of phonons stands for a supercell 12 Å wide. The electrons' smearing of 0.4 eV, with which the phonons were calculated, can hide a weak charge-density wave.", "The resistivity that is given without an axis is the inverse of the conductivity's mean over directions, the mean free path is a mean too, and the plasma energy a root mean square.", "In our tests on 20 superconductors, λ in r²SCAN was typically 1.5 times the value inferred from experiment."], "values": {"resistivity_300K_microohm_cm": 13, "principal_resistivity_300K_microohm_cm": [12, 14, 14], "directions_of_principal_resistivity": ["at 19° to a", "at 10° to c", "along b"], "resistivity_rise_300K_percent_per_K": 0.4, "resistivity_77K_microohm_cm": 1.3, "resistivity_of_8nm_wire_along_best_of_three_axes_300K_microohm_cm": 26, "current_weighted_mean_free_path_300K_nm": 11, "drude_lifetime_300K_fs": 14, "electronic_thermal_conductivity_by_wiedemann_franz_300K_W_per_m_K": 55, "plasma_energy_eV": 5.2, "principal_plasma_energy_eV": [5.0, 5.2, 5.3], "directions_of_principal_plasma_energy": ["at 14° to c", "along b", "at 16° to a"], "root_mean_square_fermi_speed_1e6_m_per_s": 0.65, "states_of_both_spins_at_fermi_level_per_eV_per_atom": 0.36, "electron_phonon_coupling_lambda": 0.32, "transport_electron_phonon_coupling": 0.33, "phonon_energy_below_which_half_of_the_transport_coupling_lies_meV": 27, "phonon_energy_below_which_half_of_the_resistivity_at_77K_lies_meV": 20}, "structure": {"cell": {"a": 4.901, "b": 8.438, "c": 4.963, "beta": 119.43}, "sites": [["Ti", "4e", 0, 0.1237, 0.25], ["Ge", "4e", 0, 0.7927, 0.25], ["Si", "4e", 0, 0.4634, 0.25]], "relaxed_in": "r²SCAN", "starting_structure": "an ordered model of a disordered alloy, made by putting other elements into a structure from the Materials Project or the Crystallography Open Database and relaxing it with the learned potential PET-OMat"}, "ground_state": {"method": "r²SCAN", "program": "dft", "energy_above_hull_meV_per_atom": 96, "magnetic_order": "none"}, "notes_on_the_results": {"notes": ["In μΩ cm, the resistivity is 1207 times the transport coupling, λ_tr, over the square of the plasma energy in eV, times 0.91 for how fully 300 K excites the phonons, and times 0.98 for the rest: the current favours the states that scatter least, and the bands change within kT of the Fermi level. The rise with temperature and the value at 77 K are by Ziman's formula, which at 77 K lay 10 to 80% above the full Boltzmann equation in our tests.", "The wire is a square one along a, the best of three directions at right angles, whose walls scatter every electron diffusely. Wires in other directions may differ: in our two tests on cubic metals, they gave up to 7% more in NiAl, and about twice as much in ReO₃.", "The mean free path isn't scaled to the converged plasma energy, and its convergence with the mesh for the Fermi surface wasn't checked. With an eighth of the points on the mesh for the Fermi surface, the resistivity comes out 1% lower, and the wire's differs by 3%. The full mesh's density of states is within 3% of the converged one. The phonons' own mesh wasn't refined. The phonons were calculated directly at only some of the wavevectors that would double the primitive cell, so an instability there could be missed. They are only interpolated at q = (0, 0, 0.5), q = (0, 1, 0.5) and q = (0.5, 0.5, −0.5) in the reciprocal axes of the cell that is given.", "The remaining notes are on the crystal's structure and ground state.", "Another structure of this formula, one from Alexandria in space group Cmcm, lies 40 meV per atom below the crystal."]}, "run_times": {"this_property": ["r²SCAN single point, 2 runs (6 atoms): 5 s (96 k-points) and 16 s (10×10×10 k-mesh) on 4 vCPUs (AMD EPYC).", "r²SCAN relaxation (6 atoms, 8×8×8 k-mesh, 4 steps): 11 s on 16 vCPUs (Intel Xeon).", "r²SCAN DFPT electron–phonon coupling with its ground state, Boltzmann resistivity and Eliashberg equations (6 atoms, 540 k-points, 20-point q-mesh, 10,240-point fine k- and q-mesh): 2.5 h on 60 vCPUs (Intel Xeon).", "Together these used 151 vCPU-hours."]}}